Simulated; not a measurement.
{"formula": "TlMo6Se8", "space_group": "R-3", "property": "electric field gradients and quadrupole couplings", "method": {"name": "r²SCAN", "program": "dft", "known_error": "In our tests on 74 crystals, 83 quadrupole couplings of various elements lay typically 10% from the measured ones, and within 25% four times in five, though small ones can be far off."}, "notes": ["The gradients are for atoms at rest. Vzz is the tensor's principal value of largest size. A coupling is the size of eQVzz/h, for the isotope's tabulated quadrupole moment Q (Stone, IAEA, INDC(NDS)-0833, 2021). A site's number counts its element's sites in the structure's order.", "Spin–orbit coupling is left out, which can move the gradients at and beside Tl. In our tests it moved some heavy elements' by next to nothing, and Bi's in Bi₂Se₃ by over half.", "We haven't compared a gradient at Tl with measurement, so the known error doesn't cover it."], "caution": "Some of these results are doubtful; see the notes after them.", "structure": {"cell": {"a": 9.714, "c": 12.253}, "sites": [["Tl", "3a", 0, 0, 0], ["Mo", "18f", 0.0101, 0.1629, 0.4099], ["Se", "6c", 0, 0, 0.2478], ["Se", "18f", 0.0122, 0.3693, 0.25]], "relaxed_in": "r²SCAN", "starting_structure": "a calculated one from the Materials Project"}, "values": {"sites": {"Tl": {"Vzz_1e21_V_per_m2": -14.4, "asymmetry": 0.0}, "Mo": {"Vzz_1e21_V_per_m2": -2.38, "asymmetry": 0.57, "Vzz_axis": "at 23° to its shortest bond (to Se)", "isotope": "95Mo", "quadrupole_coupling_size_MHz": 1.27, "highest_NQR_line_MHz": 0.36}, "Se1": {"Vzz_1e21_V_per_m2": -1.31, "asymmetry": 0.0}, "Se2": {"Vzz_1e21_V_per_m2": -7.37, "asymmetry": 0.77}}}, "ground_state": {"method": "r²SCAN", "program": "dft", "energy_above_hull_meV_per_atom": 44, "magnetic_order": "none"}, "notes_on_the_results": {"notes": ["By Löwdin's projections, Mo's d orbitals hold 5.19 electrons, and dxy + dx²−y² − (dxz + dyz)/2 − dz² is +0.01, with z along the axis of Vzz. These counts move charge from anions to cations, so they compare only between sites with like neighbours, and to about 0.03 electron. A positive imbalance makes Vzz more positive, but uneven p orbitals, which aren't counted, often outweigh it.", "At Tl, Se1 and Se2, a coarser mesh of k-points may change the gradient by up to a quarter, or by 0.04 × 10²¹ V/m² where it is small."]}, "run_times": {"this_property": ["r²SCAN single point with electric field gradients, 2 runs (15 atoms): 16 s (250 k-points) and 25 s (648 k-points) on 16 vCPUs (AMD EPYC).", "r²SCAN single point (15 atoms, 250 k-points): 23 s on 16 vCPUs (AMD EPYC).", "Together these used 17 vCPU-minutes."]}}